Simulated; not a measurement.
{"formula": "CsAuUTe3", "space_group": "Cmcm", "property": "band gap", "method": {"name": "HSE06, without phonons or spin–orbit coupling", "program": "dft", "known_error": "We have no test on such magnets, and in our tests on four magnetic dioxides of actinides HSE06 missed the measured gap by 0.3 eV on average."}, "notes": ["Whether the gap is direct is judged in the zone of the magnetic cell, which is twice as large as the crystal's primitive cell and folds its bands.", "Spin–orbit coupling, which is left out, splits the 5f bands of uranium, and may change this gap markedly.", "HSE06 with spin–orbit coupling isn't set up here for magnets.", "The remaining notes are on the crystal's structure and ground state.", "A partly filled 5f shell has several states in r²SCAN, and a calculation can end in one that is up to 0.1 eV per atom above the lowest, with another gap and another ranking of the magnetic orders.", "The ground state's moments on uranium are the spins alone, without the orbital moments that spin–orbit coupling brings. The real moments on uranium, and their order, may be quite different, or they may vanish.", "Spin–orbit coupling, which is left out, splits the 5f bands of uranium, and may change the band gap markedly.", "r²SCAN+rVV10 can choose the wrong magnetic order, or give one to a crystal that really has none."], "structure": {"cell": {"a": 4.394, "b": 16.778, "c": 11.434}, "sites": [["Cs", "4c", 0, 0.2508, 0.25], ["Au", "4c", 0, 0.5389, 0.25], ["U", "4a", 0, 0, 0], ["Te", "4c", 0, 0.936, 0.25], ["Te", "8f", 0, 0.3737, 0.5481]], "relaxed_in": "r²SCAN+rVV10", "starting_structure": "a calculated one from the Materials Project"}, "values": {"band_gap_eV": 1.32, "gap_type": "indirect", "least_direct_gap_eV": 1.49, "band_gap_with_spin_orbit_eV": null}, "ground_state": {"method": "r²SCAN+rVV10", "program": "dft", "energy_above_hull_meV_per_atom": 0, "band_gap_eV": 0.6, "magnetic_order": "antiferromagnetic"}, "run_times": {"this_property": ["HSE06 single point with band energies, 2 runs (24 atoms, 8 k-points, bands at 5 k-points, spin-polarised): 28 to 80 min each on 32 vCPUs (AMD EPYC).", "PBEsol+U single point, 2 runs (24 atoms, 4 k-points, spin-polarised): 34 s to 10 min each on 4 vCPUs (AMD EPYC).", "PBEsol+U search for the lowest filling of the orbitals (24 atoms, 4 k-points, spin-polarised, light settings): 10 min on 4 vCPUs (AMD EPYC).", "Together these used 59 vCPU-hours."]}}